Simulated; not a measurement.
{"formula": "Sr2ZnSi2O7", "space_group": "P-42_1m", "property": "spin–orbit splittings at the band edges", "method": {"name": "r²SCAN with spin–orbit coupling", "program": "dft", "known_error": "In our tests on 11 semiconductors with no atom heavier than tellurium, r²SCAN's split-off energies were typically 5% under the measured ones (in Carrier and Wei, arXiv:cond-mat/0403409), while its gaps are usually too narrow, and its spin splittings have had only one test against measurement (Sakano et al., arXiv:1205.3005)."}, "notes": ["The bands, and so the gap, were made self-consistent with spin–orbit coupling, with no atom moved.", "Coordinates of k are in the reciprocal axes of the conventional cell.", "The remaining notes are on the crystal's structure and ground state.", "The gap in r²SCAN is typically 20 to 30% too narrow, by our tests."], "values": {"r²SCAN_gap_without_the_coupling_eV": 4.59, "r²SCAN_gap_with_the_coupling_eV": 4.59, "valence_top_at": "near k = (0.01, 0, 0.5)", "conduction_bottom_at": "Γ", "valence_spin_splitting_meV": 0, "valence_spin_splitting_coefficient_α_eV_Å": "under 0.05", "conduction_spin_splitting_meV": 0, "conduction_spin_splitting_coefficient_α_eV_Å": "under 0.05"}, "structure": {"cell": {"a": 8.003, "c": 5.169}, "sites": [["Sr", "4e", 0.1655, 0.6655, 0.493], ["Zn", "2a", 0, 0, 0], ["Si", "4e", 0.3612, 0.8612, 0.0528], ["O", "2c", 0, 0.5, 0.8395], ["O", "4e", 0.3603, 0.8603, 0.7432], ["O", "8f", 0.0799, 0.1903, 0.8012]], "relaxed_in": "r²SCAN", "starting_structure": "a calculated one from the Materials Project"}, "ground_state": {"method": "r²SCAN", "program": "dft", "energy_above_hull_meV_per_atom": 0, "magnetic_order": "none"}, "notes_on_the_results": {"notes": ["Without the coupling, neither edge is a threefold level that lies clear of the other bands, so no split-off energy is given.", "Spins at the valence edge: the band's two branches lie within 1 meV of each other. Near Z they have no splitting that is linear in k, or one with a coefficient under 0.05 eV Å.", "Spins at the conduction edge: the band's two branches lie within 1 meV of each other. Near Γ they have no splitting that is linear in k, or one with a coefficient under 0.05 eV Å."]}, "run_times": {"this_property": ["r²SCAN+SOC single point with band energies (24 atoms, 24 k-points, with a search for the band edges): 3.6 min on 16 vCPUs (AMD EPYC)."]}}